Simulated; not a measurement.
{"formula": "Sc5RuAl2", "space_group": "Pbam", "property": "plasma frequency and Fermi velocity", "method": {"name": "r²SCAN", "program": "The DFT code and BoltzTraP2 26.3.1", "known_error": "In our tests on 28 metals, its plasma frequencies missed the measured ones by 13% in the median and were mostly too high, most of all in the magnets Fe and FeSn, at 1.7 and 2.6 times the measured."}, "notes": ["BoltzTraP2 interpolated the bands from 760 irreducible k-points. The sums over the Fermi surface are at 300 K, without spin–orbit coupling. The plasma frequency is Drude's, unscreened. All electrons are taken to have one mean free path λ, which isn't calculated. Correlations that make electrons heavier are left out."], "values": {"plasma_frequency_eV": 2.33, "rms_fermi_velocity_1e5_m_per_s": 2.49, "resistivity_times_mean_free_path_1e-16_ohm_m2": 24.2, "lowest_plasma_frequency_eV": 1.96, "highest_plasma_frequency_eV": 2.54, "resistivity_times_mean_free_path_along_best_axis_1e-16_ohm_m2": 19.9, "resistivity_times_mean_free_path_along_worst_axis_1e-16_ohm_m2": 32.7}, "structure": {"cell": {"a": 6.031, "b": 11.475, "c": 4.639}, "sites": [["Sc", "2a", 0, 0, 0], ["Sc", "4g", 0.1168, 0.2789, 0], ["Sc", "4h", 0.1642, 0.6045, 0.5], ["Ru", "2c", 0, 0.5, 0], ["Al", "4h", 0.1443, 0.8599, 0.5]], "relaxed_in": "r²SCAN", "starting_structure": "a calculated one from the Alexandria database"}, "ground_state": {"method": "r²SCAN", "program": "dft", "energy_above_hull_meV_per_atom": 37, "magnetic_order": "none"}, "notes_on_the_results": {"notes": ["The plasma frequency is 2.54 eV along b, 2.46 along c and 1.96 along a, with a root mean square of 2.33. On their own k-mesh, these sums have 0.67 states per eV and atom at the Fermi level.", "The resistivity times λ is 19.9 × 10⁻¹⁶ Ω m² along b, 23.3 along c and 32.7 along a, with a harmonic mean of 24.2."]}, "run_times": {"this_property": ["r²SCAN single point with band energies, 7 runs (16 atoms, 150 k-points): from 10 s (bands at 54 k-points) to 38 s (bands at 760 k-points) on 16 vCPUs (AMD EPYC), summing to 3.2 min.", "BoltzTraP2, band interpolation and Boltzmann transport, 4 runs (16 atoms, 9 bands): from 3 s (54 irreducible k-points) to 6 s (760 irreducible k-points) on 4 vCPUs (AMD EPYC), summing to 15 s.", "Together these used 52 vCPU-minutes."]}}